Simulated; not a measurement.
{"formula": "SrBi5O9", "space_group": "P1", "property": "relaxed structure and formation energy", "method": {"name": "r²SCAN+rVV10", "program": "dft", "known_error": "On layered crystals in our tests, it missed measured formation enthalpies by 0.08 eV per atom and volumes by 1.9% on average. Its competing phases and elements may have used one too. Put on one zero, their energies agreed within 0.13 meV per atom in nine of ten, but about one magnetic run in fifty ended in another state."}, "notes": ["DFT took every step of the relaxation. No distortion of lower symmetry was looked for, except any that an order of spins or orbitals brings, so the crystal may be unstable against one.", "The values with spin–orbit coupling rest on a further run, with no atom moved. All the others leave it out. In our tests on four compounds of Pb, formation energies lay 0.12 eV per atom below measured enthalpies on average without the coupling, and 0.03 below with it.", "The hull is built from a list of measured and predicted phases of these elements, in the same method. Most of those were relaxed by a learned potential and then loosely by DFT, which in a few left the potential's cell as it was.", "Without spin–orbit coupling, which lowers free atoms of Tl, Pb, Bi and Po, the cohesive energy is too high.", "The states at the Fermi level are averaged over about 0.1 eV.", "A label such as Bi1 counts that element's sites, in the structure's order.", "The formation energy is relative to fcc Sr (ferromagnetic in r²SCAN+rVV10, unlike the real metal; the moments lower that metal by about 8 meV per Sr atom), rhombohedral Bi and O₂ molecules."], "caution": "Some of these results are doubtful; see the notes after them.", "structure": {"cell": {"a": 4.01, "b": 6.848, "c": 10.253, "alpha": 68.67, "beta": 79.32, "gamma": 89.12}, "sites": [["Sr", "1a", 0, 0, 0], ["Bi", "1a", 0.2619, 0.561, 0.6375], ["Bi", "1a", 0.3793, 0.0172, 0.3161], ["Bi", "1a", 0.5051, 0.5062, 0.9607], ["Bi", "1a", 0.6658, 1.0379, 0.6505], ["Bi", "1a", 1.0003, 0.5045, 0.3151], ["O", "1a", 0.0708, 0.5998, 0.0886], ["O", "1a", 0.1377, 0.3935, 0.8586], ["O", "1a", 0.1962, 1.0276, 0.5853], ["O", "1a", 0.4422, 0.1608, 0.0956], ["O", "1a", 0.7286, 0.7825, 0.2795], ["O", "1a", 0.5698, 0.9602, 0.8663], ["O", "1a", 0.6504, 0.6882, 0.7029], ["O", "1a", 0.6802, 0.3831, 0.5758], ["O", "1a", 0.7623, 0.2184, 0.3268]], "relaxed_in": "r²SCAN+rVV10", "before_relaxation": {"source": "a calculated one from the Alexandria database", "space_group": "P1", "cell": {"a": 3.929, "b": 6.993, "c": 10.821, "alpha": 71.53, "beta": 79.7, "gamma": 89.61}, "sites": [["Sr", "1a", 0, 0, 0], ["Bi", "1a", 0.2063, 0.4989, 0.6727], ["Bi", "1a", 0.3494, 0.0267, 0.3155], ["Bi", "1a", 0.5103, 0.5062, 0.969], ["Bi", "1a", 0.6682, 0.9809, 0.6742], ["Bi", "1a", 0.9327, 0.5192, 0.3077], ["O", "1a", 0.0182, 0.6102, 0.0991], ["O", "1a", 0.0867, 0.3808, 0.8861], ["O", "1a", 0.209, 0.9581, 0.5928], ["O", "1a", 0.4472, 0.1378, 0.1045], ["O", "1a", 0.4697, 0.6964, 0.3162], ["O", "1a", 0.5613, 0.8926, 0.8848], ["O", "1a", 0.6435, 0.6354, 0.7339], ["O", "1a", 0.6757, 0.2982, 0.661], ["O", "1a", 0.811, 0.191, 0.3292]]}}, "values": {"formation_energy_eV_per_atom": -1.48, "energy_above_hull_meV_per_atom": 105, "cohesive_energy_eV_per_atom": 4.17, "band_gap_eV": 0.0, "states_at_fermi_level_per_eV_per_atom": 0.04, "unenhanced_sommerfeld_coefficient_mJ_per_K2_per_mol_of_atoms": 0.1, "density_g_per_cm3": 8.24, "volume_Å3_per_atom": 17.15, "magnetic_order": "none", "formation_energy_with_spin_orbit_eV_per_atom": -1.342, "band_gap_with_spin_orbit_eV": 0.0, "states_at_fermi_level_with_spin_orbit_per_eV_per_atom": 0.04, "dimensions_of_bonding": 3, "is_polar": true, "nearest_neighbours_Å": {"Bi–O": 2.04, "Sr–O": 2.47}, "neighbours": {"Sr": "7 O at 2.47 to 2.72 Å", "Bi1 and Bi2": "5 O (3 at 2.08 to 2.20 and 2 at 2.64 to 2.92 Å) [distorted BiO₃ trigonal pyramid; more O from 3.06 Å]", "Bi3": "7 O (4 at 2.21 to 2.44 and 3 at 2.77 to 3.01 Å)", "Bi4": "5 O at 2.04 to 2.25 Å", "Bi5": "4 O (3 at 2.13 to 2.15 and 1 at 2.58 Å) [BiO₄, all to one side, with angles of 82 to 158°]", "O1": "3 Bi (1 at 2.14, 1 at 2.21 and 1 at 3.01 Å, the nearest two 123° apart) and 1 Sr at 2.58 Å", "O2": "3 Bi (1 at 2.10, 1 at 2.25 and 1 at 2.77 Å, the nearest two 108° apart) and 1 Sr at 2.56 Å", "O3": "3 Bi (2 at 2.12 and 1 at 2.75 Å, the nearest two 142° apart)", "O4": "2 Bi at 2.08 and 2.25 Å (129° apart) and 2 Sr at 2.61 and 2.66 Å", "O5": "2 Bi at 2.13 and 2.20 Å (162° apart) and 1 Sr at 2.72 Å", "O6": "2 Bi at 2.04 and 2.90 Å and 2 Sr at 2.47 and 2.50 Å", "O7": "4 Bi at 2.12 to 2.64 Å", "O8": "4 Bi (2 at 2.19 to 2.20, 1 at 2.58 and 1 at 2.92 Å, the nearest two 124° apart)", "O9": "3 Bi (1 at 2.12, 1 at 2.15 and 1 at 2.82 Å, the nearest two 158° apart)"}, "shortest_distances_of_other_pairs_Å": {"Bi–Bi": 3.52, "Sr–Bi": 3.74}, "lowest_mixture_of_other_formulas": [{"formula": "Bi2O3", "space_group": "P2_1/c", "share_of_atoms": 0.667, "formation_energy_eV_per_atom": -1.346, "structure_is_from": "the Materials Project"}, {"formula": "SrBiO3", "space_group": "P2_1/c", "share_of_atoms": 0.333, "formation_energy_eV_per_atom": -2.065, "structure_is_from": "the Materials Project"}], "energy_above_that_mixture_meV_per_atom": 105, "lower_form_from_a_second_start": {"space_group": "P1", "cell": {"a": 3.902, "b": 6.953, "c": 10.283, "alpha": 64.65, "beta": 90.21, "gamma": 91.11}, "sites": [["Sr", "1a", 0, 0, 0], ["Bi", "1a", -0.0091, 0.5738, 0.6497], ["Bi", "1a", 0.5043, -0.0229, 0.316], ["Bi", "1a", 0.4885, 0.5096, 0.9716], ["Bi", "1a", 0.5381, 1.0524, 0.6502], ["Bi", "1a", 1.0364, 0.4632, 0.3208], ["O", "1a", 0.0464, 0.5879, 0.0969], ["O", "1a", 0.0356, 0.4026, 0.8736], ["O", "1a", 0.0398, 1.0532, 0.5605], ["O", "1a", 0.4986, 0.1387, 0.0965], ["O", "1a", 0.9846, 0.8278, 0.2853], ["O", "1a", 0.4976, 0.9388, 0.8702], ["O", "1a", 0.5504, 0.6976, 0.715], ["O", "1a", 0.5756, 0.3805, 0.6151], ["O", "1a", 0.5463, 0.3064, 0.3103]]}}, "notes_on_the_results": {"notes": ["The crystal's relaxation moved far from the starting structure.", "Through its 7 O, Sr shares edges with 2 Sr and 6 Bi, and corners with 4 Bi. Through its 4 to 7 O, each Bi shares edges with 0 to 4 Sr and 0 to 5 Bi, and corners with 0 to 2 Sr and 3 to 9 Bi.", "The crystal's strongest bonds, judged by their lengths, formed layers before its relaxation, and now form a three-dimensional network. A bond that joins them, Bi–O, has shortened from 3.59 to 2.58 Å.", "Started from a learned potential's guess instead, DFT relaxes the crystal into another form, with space group P1 and 16.81 Å³ per atom, which is 23 meV per atom lower, and which the energy above the hull doesn't count.", "Neighbours in that form: Sr has 7 O at 2.50 to 2.65 Å. Bi1 has 5 O (3 at 2.10 to 2.21 and 2 at 2.52 to 2.77 Å) [1 more O at 3.06 Å]. Bi2 has 4 O at 2.05 to 2.34 Å [BiO₄, all to one side, with angles of 84 to 123°]. Bi3 has 7 O at 2.30 to 2.71 Å [1 more O at 3.16 Å]. Bi4 has 5 O at 2.06 to 2.26 Å [BiO₅ trigonal bipyramid]. Bi5 has 5 O (4 at 2.08 to 2.41 and 1 at 2.86 Å) [1 more O at 3.35 Å]. O1 has 3 Bi (1 at 2.08, 1 at 2.36 and 1 at 2.69 Å) and 1 Sr at 2.61 Å. O2 has 3 Bi (1 at 2.10, 1 at 2.30 and 1 at 2.62 Å) and 1 Sr at 2.53 Å. O3 and O8 have 3 Bi (2 at 2.15 to 2.21 and 1 at 2.77 to 2.86 Å, the nearest two 130 to 133° apart). O4 has 2 Bi at 2.05 and 2.34 Å and 2 Sr at 2.54 and 2.58 Å. O5 has 3 Bi (1 at 2.25, 1 at 2.34 and 1 at 2.41 Å) and 1 Sr at 2.65 Å. O6 has 2 Bi at 2.06 and 2.71 Å and 2 Sr at 2.50 Å. O7 has 4 Bi at 2.17 to 2.52 Å. O9 has 3 Bi (1 at 2.21, 1 at 2.27 and 1 at 2.31 Å). The shortest Bi–Bi distance is 3.69 Å, Sr–Bi 3.73 Å and Sr–Sr 3.90 Å.", "In that form the strongest bonds, judged by their lengths, form layers, and the shortest contact between those is Bi–O at 2.86 Å.", "The other values and the later notes are of the crystal, and not of that form.", "Another structure of this formula, one from the Materials Project in space group P1 too but with its atoms arranged differently, lies 10 meV per atom below the crystal. That structure has a formation energy of −1.490 eV per atom and 16.9 Å³ per atom, and is listed with 15 atoms in its primitive cell. On its own mesh of k-points, that structure's gap is 0.5 eV in r²SCAN+rVV10 (a full calculation may find another magnetic order, and a gap that differs by about 1 eV).", "No moments survive from a start with parallel spins.", "Its Fermi level lies about 0.9 eV above a gap of about 0.4 eV, with 1 electron between them for every 15 atoms."]}, "run_times": {"relaxation_and_ground_state": ["The learned potential PET-MAD, first guess at the structure, which DFT may not use (15 atoms): 12 s on 4 vCPUs (Intel Xeon).", "r²SCAN+rVV10 single point, 7 runs (15 atoms): from 11 s (120 k-points, light settings) to 43 s (400 k-points) on 16 vCPUs (AMD EPYC), summing to 2.1 min.", "r²SCAN+rVV10 relaxation, 5 runs (15 atoms): from 16 s (72 k-points, 2 steps) to 70 s (160 k-points, 13 steps) on 16 vCPUs (AMD EPYC), summing to 3.7 min.", "r²SCAN+rVV10 single point with band energies (15 atoms, 180 k-points, bands at 466 k-points): 53 s on 16 vCPUs (AMD EPYC).", "r²SCAN+rVV10 single point with density of states (15 atoms, 84 k-points, 672-point k-mesh for the density of states): 22 s on 16 vCPUs (AMD EPYC).", "r²SCAN+rVV10+SOC single point with density of states (15 atoms, 84 k-points, 672-point k-mesh for the density of states): 3.2 min on 16 vCPUs (AMD EPYC).", "Together these used 2.8 vCPU-hours."]}}